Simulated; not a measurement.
{"property": "XPS core-level shifts at a defect", "host": "wurtzite AlN", "formula": "AlN", "space_group": "P6_3mc", "defect": "S on a site of N next to a vacancy of N", "symbol": "S_N–v_N(0)", "charge": 0, "series": ["Core-level shifts of S in wurtzite AlN", "Core-level shifts of the host's atoms around a guest on a site of N next to a vacancy of N in wurtzite AlN"], "method": "Every value is calculated by DFT, and not measured, in the plane-wave PAW program VASP 6.6.1. The cell has 160 sites, on a lattice from r²SCAN in our DFT code, with one mean-value k-point, a cutoff of 410 eV and the PAW files Al_GW, N and S_GW. The start is the lowest state of this charge in an earlier search of many sites, shapes and spins, in r²SCAN and HSE06. Its relaxation is in the meta-GGA r²SCAN, as a closed shell. That state's bonds, charges and core levels are used to choose at most three atoms, within 5.5 Å of the defect. On that structure, r²SCAN, the screened hybrid HSE06 and the GGA PBEsol give each one's binding energy as the difference of two total energies (ΔSCF), without and with a whole core hole. Its electron leaves the cell, the valence electrons relax, and the atoms and the other core electrons are held. The hole has no spin, and there is no spin–orbit coupling. Such an energy holds a constant of the PAW file, so only its shift is given, from a reference in the same supercell. Our own code aligns each cell with the perfect one by its far atoms' core levels, and takes out the potential of a charged defect's images, as Kumagai and Oba's point charges (Phys. Rev. B 89, 195205) in the crystal's calculated static permittivity. Bader charges are from critic2, with the smooth valence density summed in the whole density's basins, so they can differ from all-electron ones. The warm-ups start from neutral atoms' density, which in a charged cell draws a harmless warning from VASP's mixer (BRMIX).", "definitions": "A positive shift is to a higher binding energy. It's that between two peaks of one sample, with one Fermi level, in the limit of few defects. A defect that moves the Fermi level also moves all the peaks together, which isn't counted. A charged defect's own potential is counted, with no screening by free carriers or by a nearby defect of the other sign. The initial-state part is from the Kohn–Sham core level in the ground state, and the screening part is the rest, which is negative where the electrons screen the hole better than at the reference. The final state is the one that an SCF with a closed shell reached, and there are no satellites, widths or intensities. Few atoms lie beside a dilute defect, so a shift doesn't show that its peak could be seen. A small v is a vacancy.", "lab_check": "This method missed its lab check, whose mark was a mean miss of 25%. On 36 shifts of a host's atom with one or two known bonds changed, r²SCAN's mean miss was 0.63 eV, or 56% of the measured shifts' mean size (59% in HSE06 and 52% in PBEsol). Of the 34 that were measured at 0.3 eV or more, it gave 33 the right sign and 1 almost no shift, but it gave the smaller shift of Si–H in silicon the wrong sign. All are lines of O, C, Si, Ge or As, so no metal's line was checked, and none was measured at a lone defect in a bulk crystal. They are of the same bond at a surface, at an interface or in a film, where its strain, screening and charge differ. Our shift was too large in 13 of the 14 where our defect was charged (mostly O–H), and too small in 15 of the 22 where it was neutral. On 6 shifts between two forms of a guest, mostly in heavily doped or implanted samples, r²SCAN's mean miss was 2.55 eV (89%), with every sign right. Most of that miss is from two shifts in SiO₂ between forms of opposite charge, which it made about 2.5 times too large.", "known_error": "In our tests in r²SCAN, a cell about twice as large moved 35 shifts at 16 charged defects by a mean 0.02 eV (1.5% of their mean size) and at most 0.08, and 12 shifts at 6 neutral ones by a mean 0.04 eV (6%) and at most 0.15, at a deep defect in silicon. A cutoff of 600 eV with harder PAW files for the light elements moved 20 shifts by a mean 0.01 eV (0.7%). Like atoms' core levels in the perfect cells differ by up to 0.04 eV, and mostly by under 0.01, so a shift of under 0.1 eV means little. Searching 61 defects again, with three times the random moves, found a lower state at 7 of their 183 stable charges (4%).", "notes": ["In our tests on a few gas molecules, the frozen core of this PAW file for S made S 2p shifts about 6% larger than all-electron ΔSCF's in PySCF.", "In our tests on a few gas molecules, the frozen core of this PAW file for Al put two Al 2p shifts a mean 0.15 eV (12%) off all-electron ΔSCF's in PySCF."], "lines": [{"line": "S 2p", "atom": "S1", "which": "the defect's own S", "neighbours_in_r²SCAN": "4 Al at 2.21 to 2.31 Å", "Bader_charge_in_r²SCAN_e": -1.7, "against": "the line of S_N(+1) in the same crystal", "shift_eV": {"r²SCAN": -0.58, "HSE06": -0.58, "PBEsol": -0.57}, "agreement_between_methods": "The three methods agree on the sign. They span 0.01 eV, or 2% of their mean size.", "parts_in_r²SCAN_eV": {"initial_state": -0.43, "screening": -0.15}, "alignment_and_images_included_in_r²SCAN_eV": -0.44, "reference_sites_in_r²SCAN": [{"neighbours": "4 Al at 2.21 to 2.26 Å", "Bader_charge_e": -1.68}]}, {"line": "Al 2p", "atom": "Al2", "which": "the Al whose bonds the defect changes most, or one of several such, which is on or near a site of its own, 1.7 Å from the nearest part of the defect", "neighbours_in_r²SCAN": "2 N at 1.89 to 1.90 Å, 1 S at 2.31 Å and 1 Al at 2.54 Å", "Bader_charge_in_r²SCAN_e": 1.02, "against": "the line of Al in the perfect crystal", "shift_eV": {"r²SCAN": -0.88, "HSE06": -0.8, "PBEsol": -0.75}, "agreement_between_methods": "The three methods agree on the sign. They span 0.13 eV, or 16% of their mean size.", "parts_in_r²SCAN_eV": {"initial_state": -0.27, "screening": -0.61}, "alignment_and_images_included_in_r²SCAN_eV": 0.04, "reference_sites_in_r²SCAN": [{"neighbours": "4 N at 1.89 to 1.90 Å", "Bader_charge_e": 2.4}]}, {"line": "N 1s", "atom": "N17", "which": "of the N at and around the defect, the one with the largest initial-state shift, which is on or near a site of its own, 3.2 Å from the nearest part of the defect", "neighbours_in_r²SCAN": "4 Al at 1.84 to 1.90 Å", "Bader_charge_in_r²SCAN_e": -2.41, "against": "the line of N in the perfect crystal", "shift_eV": {"r²SCAN": -0.52, "HSE06": -0.52, "PBEsol": -0.47}, "agreement_between_methods": "The three methods agree on the sign. They span 0.05 eV, or 10% of their mean size.", "parts_in_r²SCAN_eV": {"initial_state": -0.35, "screening": -0.17}, "alignment_and_images_included_in_r²SCAN_eV": 0.04, "reference_sites_in_r²SCAN": [{"neighbours": "4 Al at 1.89 to 1.90 Å", "Bader_charge_e": -2.4}]}], "structure_in_r²SCAN": {"shape": "One S lies on a 4-fold site of N, with 4 Al at 2.21 to 2.31 Å. A 4-fold site of N is empty, 2.95 Å from the S. Of the host's other atoms, these have drawn together: Al–Al from 3.11 to 2.54 Å.", "largest_force_eV_per_Å": 0.02, "triplet_above_the_closed_shell_at_this_structure_and_k_point_eV": 0.92, "nearest_and_most_shifted_atoms": {"columns": "atom, x, y and z (Å from the defect's middle), Bader charge (e), and initial-state shift (eV; Al 2p, N 1s and S 2p) from its own site in the perfect crystal, or for one of the defect's own atoms from its reference", "rows": ["S1 0.717 -1.291 0.001 -1.70 -0.43", "Al2 -1.155 -0.194 0.778 +1.02 -0.27", "Al3 0.805 2.147 0.428 +1.75 +0.04", "Al4 -0.574 1.346 -1.856 +1.67 -0.12", "Al5 -2.340 2.050 0.709 +2.18 -0.29", "Al6 2.608 -0.364 0.679 +2.37 +0.27", "Al7 0.821 -3.418 0.682 +2.37 +0.38", "Al8 0.832 -1.377 -2.246 +2.38 +0.35", "N9 0.788 2.158 2.404 -2.39 +0.19", "N10 -2.222 2.159 -2.456 -2.40 +0.01", "N11 -2.257 3.889 0.040 -2.39 +0.08", "N12 -0.742 -0.454 -2.553 -2.39 +0.03", "N13 -2.342 -1.433 -0.023 -2.41 -0.19", "N14 -0.742 -0.528 2.605 -2.41 -0.18", "Al15 -0.769 1.304 3.081 +2.40 -0.08", "Al16 0.835 -1.406 3.089 +2.40 +0.12", "N17 -3.930 1.305 -0.021 -2.41 -0.35", "N18 0.928 2.234 -2.600 -2.42 -0.31", "N19 -2.345 2.241 2.614 -2.41 -0.34", "N20 0.836 -1.394 -4.955 -2.41 +0.30"]}, "references": {"S_N(+1)": "One S lies on a 4-fold site of N, with 4 Al at 2.21 to 2.26 Å."}, "primitive_cell_Å": ["3.1071 0.0000 0.0000", "-1.5536 2.6908 0.0000", "0.0000 0.0000 4.9789"], "supercell_matrix": [[-4, 0, 0], [1, -2, 2], [2, 5, 0]], "nearest_image_Å": 12.4}, "run_times": ["r²SCAN relaxation in VASP, with core levels and a triplet's single point, 2 runs (159 to 160 atoms): 326 to 577 s each on 16 vCPUs (Intel Xeon).", "r²SCAN relaxation of the perfect cell in VASP, with core levels (160 atoms): 205 s on 16 vCPUs (AMD EPYC).", "r²SCAN single point in VASP, and its Bader charges in critic2, 3 runs (159 to 160 atoms): 215 to 247 s each on 16 vCPUs (AMD EPYC).", "r²SCAN single points without a core hole and with each, in VASP, from a semilocal warm-up, 4 runs (159 to 160 atoms): 252 to 543 s each on 16 vCPUs (AMD EPYC, Intel Xeon).", "HSE06 single point without a core hole, in VASP, from a semilocal warm-up, 3 runs (159 to 160 atoms): 453 to 627 s each on 16 vCPUs (AMD EPYC, Intel Xeon).", "HSE06 single point with a core hole, in VASP, from a semilocal warm-up, 6 runs (159 to 160 atoms): 383 to 652 s each on 16 vCPUs (AMD EPYC, Intel Xeon).", "PBEsol single points without a core hole and with each, in VASP, from a semilocal warm-up, 4 runs (159 to 160 atoms): 89 to 304 s each on 16 vCPUs (AMD EPYC, Intel Xeon).", "PBEsol single point without a core hole, in VASP, from a semilocal warm-up (160 atoms): 59 s on 16 vCPUs (Intel Xeon)."]}